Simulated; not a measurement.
{"material": "amorphous Al₆₂Nb₃₈ oxide", "family": "amorphous high-κ oxides", "design": {"base": "Al", "second": "Nb", "second_percent": 38, "third": null, "third_percent": 0, "fourth": null, "fourth_percent": 0, "nitrogen": 0}, "nominal_atomic_percent": {"Al": 21.53, "Nb": 13.19, "O": 65.28}, "method": "One cell of this glass, which learned potentials quenched from the melt and DFT then relaxed. One cell's values scatter about the glass's. Springs kept the hot anions from pairing. So fast a quench leaves more disorder than a real glass has, and the composition may really crystallise or unmix. VASP then calculated the cells in r²SCAN+rVV10 at one k-point, without spin. A cell counts as relaxed if no force is over 0.15 eV/Å. A learned potential proposes how the ions follow a strain or a field, and directions in which it slides are pinned. That can leave one cell's modulus a fifth too high. The moduli are Voigt's averages, an upper bound. Neighbours are counted within 1.32 times the cation's usual distance to its three nearest anions, and their means are over the cations. The mean bond length averages each kind of bond's median. The formation energy is from the elements' crystals and molecules, whose runs had their own cutoff and k-meshes, with no correction. The electrons' responses are plain r²SCAN's. The spectrum is of independent electrons on a finer mesh, with the empty bands raised by HSE06's shift. Tauc's line is fitted where α is 30,000 to 200,000 per cm, and no gap is given where it ends well below the cells' lowest transitions. The index is at 633 nm, from ε∞ in a finite field, with that spectrum's dispersion.", "check_against_measurements": {"summary": "Against measurements on dense films and bulk glasses of oxides and oxynitrides, this method's mean error, and its root-mean-square error in a change, were: density 1% low and 5% (45 cases); Young's modulus 18% low and 21% (29 cases); index 1% high and 3% (34 cases); dielectric constant κ 3% low and 37% (76 cases); Tauc gap 13% low and 23% (31 cases, and 1 with no value). Over amorphous materials of all sorts, they were 1% high and 2% for 50 bond lengths, and 1% high and 13% for 53 coordination numbers. No formation energy or thermal conductivity was compared.", "properties": {"density": {"bar": "met", "least_change_taken_as_resolved": "12%"}, "Young's modulus": {"bar": "missed, with an error in a change of 21% (23% among films), against a bar of 11% and 64% for predicting no change", "least_change_taken_as_resolved": "26%"}, "refractive index": {"bar": "missed, with an error in a change of 4.1% among films, against a bar of 3.5% and 19% for predicting no change", "least_change_taken_as_resolved": "7%"}, "dielectric constant κ": {"bar": "missed, with an error in a change of 37% (45% among films), against a bar of 15% and 90% for predicting no change", "least_change_taken_as_resolved": "57%"}, "Tauc gap": {"bar": "missed, with an error in a change of 23%, against a bar of 9% and 39% for predicting no change", "least_change_taken_as_resolved": "26%"}, "mean bond length": {"bar": "missed, with an error in a change of 2.7% among films, against a bar of 2% and 22% for predicting no change", "least_change_taken_as_resolved": "4%"}, "mean coordination number": {"bar": "missed, with an error in a change of 13% (15% among films), against a bar of 10% and 69% for predicting no change", "least_change_taken_as_resolved": "17%"}}}, "atoms_in_the_cell": {"Al": 21, "Nb": 13, "O": 64}, "density_g_per_cm3": 3.829, "youngs_modulus_gpa": 124.724, "mean_coordination": 5.176, "mean_bond_length_angstrom": 1.901, "formation_energy_ev_per_atom": -3.045, "static_dielectric_constant": 12.258, "refractive_index": 1.904, "tauc_gap_ev": 4.211, "bulk_modulus_gpa": 107.095, "shear_modulus_gpa": 47.754, "electronic_dielectric_constant": 3.494, "hse06_gap_between_levels_at_gamma_ev": 3.176, "failures": [], "structure_from_the_learned_potential": {"cubic_cell_side_angstrom": 10.707, "positions_angstrom": {"Al": [[0.264, 2.358, 4.037], [2.24, 6.952, 5.807], [6.903, 4.848, 0.185], [2.57, 9.462, 0.134], [5.244, 2.608, 1.969], [7.823, 0.196, 0.365], [6.512, 2.363, 9.813], [5.567, 1.073, 6.74], [0.251, 5.179, 4.025], [7.035, 7.81, 10.233], [9.882, 8.522, 10.365], [9.9, 10.125, 4.899], [0.049, 4.677, 6.798], [8.425, 4.35, 4.719], [5.162, 10.187, 0.566], [2.574, 3.799, 2.62], [6.416, 7.544, 7.091], [10.397, 0.552, 1.29], [2.431, 0.782, 2.096], [7.551, 8.231, 4.416], [9.127, 7.575, 7.367]], "Nb": [[4.042, 6.484, 1.002], [4.308, 8.777, 3.802], [3.244, 3.525, 5.938], [7.649, 1.169, 3.826], [0.717, 9.577, 7.534], [1.173, 8.319, 2.592], [3.878, 5.946, 7.988], [9.245, 6.525, 1.904], [2.622, 0.378, 5.39], [6.456, 4.028, 7.357], [9.986, 1.924, 9.143], [3.73, 9.419, 8.115], [5.215, 5.328, 4.243]], "O": [[7.959, 2.967, 3.759], [6.972, 5.537, 4.606], [3.827, 6.029, 5.781], [3.43, 2.335, 2.144], [8.19, 9.862, 4.366], [5.898, 3.4, 0.503], [9.984, 8.941, 6.358], [2.519, 0.121, 7.396], [2.76, 10.377, 3.487], [1.898, 9.317, 9.227], [7.425, 7.9, 8.502], [9.49, 10.189, 10.701], [6.067, 0.941, 0.112], [4.222, 9.941, 5.388], [1.19, 9.96, 1.263], [6.076, 1.301, 2.78], [10.246, 8.367, 8.659], [3.763, 6.271, 9.843], [2.169, 6.306, 7.657], [7.081, 4.147, 9.252], [7.833, 7.662, 6.068], [4.268, 9.144, 9.992], [3.246, 4.283, 4.178], [7.946, 3.877, 6.407], [4.099, 4.091, 7.816], [6.794, 9.376, 0.26], [5.989, 5.864, 7.468], [10.666, 9.176, 3.574], [9.686, 5.958, 7.28], [10.271, 3.434, 8.199], [1.946, 2.104, 4.842], [6.037, 2.202, 8.057], [0.198, 1.798, 0.009], [0.009, 7.773, 1.018], [10.586, 0.514, 8.066], [0.535, 6.515, 2.81], [0.845, 10.528, 5.643], [3.456, 0.155, 0.774], [2.212, 8.537, 6.721], [6.032, 6.446, 0.281], [8.368, 5.067, 1.102], [10.225, 3.817, 5.176], [4.69, 7.86, 7.54], [5.414, 4.146, 2.867], [5.801, 8.085, 4.743], [5.044, 9.409, 2.273], [0.764, 1.328, 2.545], [9.695, 1.156, 4.485], [4.003, 1.715, 6.121], [4.637, 6.759, 2.893], [5.319, 3.872, 5.692], [0.898, 5.934, 5.442], [8.641, 0.757, 1.891], [0.887, 3.828, 3.048], [2.525, 7.849, 4.083], [2.827, 7.963, 1.204], [8.183, 1.631, 9.797], [6.756, 1.082, 5.501], [3.067, 5.029, 1.431], [1.701, 3.845, 6.79], [8.61, 7.377, 0.084], [9.267, 5.418, 3.559], [5.204, 10.459, 7.838], [8.099, 7.608, 2.831]]}}, "structure_relaxed_by_dft": {"cubic_cell_side_angstrom": 10.666, "positions_angstrom": {"Al": [[0.256, 2.348, 4.039], [2.247, 6.902, 5.806], [6.895, 4.908, 0.133], [2.559, 9.388, 0.137], [5.251, 2.457, 1.825], [7.798, 0.251, 0.401], [6.454, 2.424, 9.795], [5.545, 1.068, 6.766], [0.271, 5.166, 3.985], [6.991, 7.865, 10.078], [9.839, 8.534, 10.32], [9.833, 10.083, 4.899], [0.037, 4.662, 6.778], [8.4, 4.344, 4.662], [5.124, 10.157, 0.579], [2.574, 3.743, 2.579], [6.363, 7.525, 6.851], [10.346, 0.568, 1.315], [2.402, 0.738, 2.084], [7.538, 8.157, 4.375], [9.071, 7.543, 7.342]], "Nb": [[4.053, 6.473, 1.008], [4.314, 8.725, 3.813], [3.231, 3.512, 5.926], [7.604, 1.17, 3.874], [0.703, 9.55, 7.5], [1.176, 8.294, 2.603], [3.891, 5.905, 7.969], [9.207, 6.523, 1.869], [2.619, 0.365, 5.382], [6.454, 4.017, 7.298], [9.913, 1.91, 9.147], [3.704, 9.353, 8.09], [5.191, 5.195, 4.157]], "O": [[7.954, 2.96, 3.711], [6.938, 5.476, 4.518], [3.795, 5.909, 5.769], [3.406, 2.279, 2.082], [8.127, 9.808, 4.349], [5.83, 3.513, 0.457], [9.893, 8.943, 6.359], [2.513, 0.13, 7.379], [2.734, 10.258, 3.461], [1.896, 9.272, 9.192], [7.362, 7.918, 8.332], [9.461, 10.205, 10.66], [5.936, 1.099, 0.34], [4.248, 9.921, 5.373], [1.181, 9.934, 1.26], [5.996, 1.275, 2.912], [10.213, 8.355, 8.626], [3.747, 6.214, 9.829], [2.184, 6.293, 7.64], [7.099, 4.17, 9.185], [7.898, 7.488, 5.955], [4.258, 9.044, 9.98], [3.237, 4.218, 4.138], [7.951, 3.89, 6.358], [4.096, 4.048, 7.789], [6.754, 9.461, 0.133], [5.964, 5.849, 7.359], [10.605, 9.107, 3.597], [9.704, 5.946, 7.348], [10.206, 3.393, 8.184], [1.942, 2.083, 4.835], [5.997, 2.213, 8.065], [0.174, 1.841, 0.048], [10.665, 7.781, 1.011], [10.548, 0.515, 8.074], [0.573, 6.478, 2.754], [0.838, 10.479, 5.62], [3.436, 0.12, 0.77], [2.212, 8.513, 6.674], [6.027, 6.502, 0.233], [8.363, 5.065, 1.059], [10.195, 3.814, 5.138], [4.662, 7.818, 7.489], [5.389, 3.999, 2.82], [5.795, 8.042, 4.896], [5.074, 9.353, 2.282], [0.753, 1.297, 2.576], [9.652, 1.157, 4.528], [3.988, 1.695, 6.127], [4.686, 6.739, 2.904], [5.324, 3.792, 5.651], [0.88, 5.933, 5.412], [8.6, 0.76, 1.928], [0.889, 3.798, 3.022], [2.559, 7.783, 4.088], [2.82, 7.935, 1.24], [8.078, 1.62, 9.803], [6.796, 1.099, 5.596], [3.08, 5.031, 1.463], [1.686, 3.841, 6.777], [8.545, 7.409, 0.032], [9.246, 5.444, 3.53], [5.161, 10.429, 7.87], [8.018, 7.596, 2.759]]}}, "run_times": ["melt and quench on the learned potential PET-MAD-S 1.6 (with VASP's single points, to correct its pressure), 6 runs (98 atoms): 7,267 to 8,512 s each on 4 vCPUs (AMD EPYC).", "r²SCAN+rVV10 relaxation in VASP, 6 runs (98 atoms): 248 to 604 s each on 16 vCPUs (AMD EPYC, Intel Xeon).", "r²SCAN response to a field in VASP, 4 runs (98 atoms): 1,303 to 3,922 s each on 16 vCPUs (AMD EPYC, Intel Xeon).", "r²SCAN+rVV10 force constants in VASP, 4 runs (98 atoms): 491 to 949 s each on 16 vCPUs (AMD EPYC, Intel Xeon).", "r²SCAN+rVV10 elastic constants in VASP, 6 runs (98 atoms): 669 to 1,033 s each on 16 vCPUs (AMD EPYC, Intel Xeon).", "HSE06 levels in VASP, 4 runs (98 atoms): 130 to 199 s each on 16 vCPUs (AMD EPYC, Intel Xeon).", "r²SCAN optical spectrum in VASP, 4 runs (98 atoms): 419 to 492 s each on 16 vCPUs (AMD EPYC, Intel Xeon).", "r²SCAN response to a field in VASP (again, by damped steps, as the Born charges had missed their sum rule) (98 atoms): 2,553 s on 16 vCPUs (Intel Xeon)."]}